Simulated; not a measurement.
{"formula": "CaC2", "space_group": "I4/mmm", "property": "large polarons", "method": {"name": "r²SCAN, by Fröhlich's model and Feynman's solution of it, from the band masses, the Born charges and the vibrations at Γ", "program": "dft", "known_error": "In our tests on six simple semiconductors and halides, the electrons' coupling lay within 20% of the value that follows from measurements in five (listed by Devreese, arXiv:cond-mat/0004497) and was half of it in CuCl (whose measured phonon we took from memory), and holes, edges of d or f bands and compounds of Pb, Bi or Po weren't tested."}, "notes": ["Masses are in electron masses, at the polar phonons' energy from each band edge, and α is the Fröhlich coupling. The model leaves out short-range forces, which can trap a carrier whatever its α.", "Here k is in the reciprocal vectors of the cell that is given.", "The remaining notes are on the crystal's structure and ground state.", "The gap in r²SCAN is typically 20 to 30% too narrow, by our tests."], "structure": {"cell": {"a": 3.866, "c": 6.393}, "sites": [["Ca", "2a", 0, 0, 0], ["C", "4e", 0, 0, 0.4021]], "relaxed_in": "r²SCAN", "starting_structure": "a calculated one from the Materials Project"}, "values": {"electron_frohlich_coupling": 1.94, "electron_polaron_binding_meV": 97, "electron_polaron_mass_m_e": 0.68, "hole_frohlich_coupling": 4.8, "hole_polaron_binding_meV": 251, "hole_polaron_mass_m_e": 11, "mean_longitudinal_polar_phonon_meV": 49}, "ground_state": {"method": "r²SCAN", "program": "dft", "energy_above_hull_meV_per_atom": 94, "magnetic_order": "none"}, "notes_on_the_results": {"notes": ["ε∞ is 3.73 and ε₀ is 9.31, and 1/ε∞ − 1/ε₀, as a mean over directions, is 0.162. The longitudinal polar modes that screen most lie at about 50 meV.", "Electrons, at the zone-boundary point k = (0.5, 0.5, 0): the conductivity mass is 0.45, and α uses ⟨√m⟩² = 0.50. Summed over the polar modes, α is 1.94, and with a mean phonon of 49 meV the length √(ħ/2mω) is 12.5 Å. The polaron is bound by 97.2 meV, and its mass is 0.68. By direction and band, the masses run from about 0.32 to 1.4 or more, so one mass stands for them only roughly.", "Holes, at a point near k = (0, 0, 0.92): the conductivity mass is 2.8, and α uses ⟨√m⟩² = 3.3. Summed over the polar modes, α is 4.80, and with a mean phonon of 49 meV the length √(ħ/2mω) is 4.8 Å. The polaron is bound by 251 meV, and its mass is 11. With the band's anisotropy, the coupling adds to the polaron's mass, to first order, as α = 5.34 would in a round band. So heavy a carrier, with so short a length, may really be a small polaron, which this model doesn't describe. The band is no ellipsoid, and by a rough estimate its warping could change the polaron's mass by a tenth to a fifth.", "Each band within 0.12 eV of an edge is calculated out to 0.4 Å⁻¹ from it, and interpolated smoothly between the calculated directions. The conductivity mass is from the carriers' mean squared speed in those bands, by Boltzmann's weights. Their kT is set to two fifths of the phonons' energy, so that a parabolic band's current would be carried at that energy.", "For the coupling and the range of masses, a band is taken as a parabola in each direction, which understates α and the polaron's mass where it flattens further out. Where it doesn't reach the phonons' energy, the parabola is fitted where it comes nearest to that, and is rough. In the coupling, a split-off band counts by its Boltzmann factor at 300 K, or is left out if it's over 0.04 eV away and flat in some direction. A polaron's mass is the conductivity mass times the factor that Feynman's whole solution gives for the ellipsoid that best fits its band."]}, "run_times": {"this_property": ["r²SCAN DFPT Γ-point phonons, permittivity and Born charges with their ground state (3 atoms, 7×7×7 k-mesh, further k-points of its own for the field's response): 14 s on 4 vCPUs (AMD EPYC).", "r²SCAN single point with band energies, 3 runs (3 atoms, 200 k-points): from 3 s (bands at 42 k-points) to 5 s (bands at 50 k-points) on 4 vCPUs (AMD EPYC), summing to 11 s.", "Together these used 1.7 vCPU-minutes."]}}